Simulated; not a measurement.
{"formula": "BaLaCuCoO5", "space_group": "P4mm", "property": "spontaneous polarisation and its reversal", "method": {"name": "r²SCAN+U (U = 2.3 eV on Co), with a search for a non-polar structure from which the Berry phase could be followed, at 0 K", "program": "The DFT code, with our own scripts for that search", "known_error": "The search can miss a real ferroelectric, as in our tests it did NaNO₂, which reverses by turning its groups."}, "notes": ["The remaining notes are on the crystal's structure and ground state.", "r²SCAN+U can choose the wrong magnetic order, or give one to a crystal that really has none."], "caution": "The crystal's structure or ground state is in some doubt; see the notes after the results.", "structure": {"cell": {"a": 3.944, "c": 7.744}, "sites": [["Ba", "1a", 0, 0, 0], ["La", "1a", 0, 0, 0.4837], ["Cu", "1b", 0.5, 0.5, 0.2546], ["Co", "1b", 0.5, 0.5, 0.741], ["O", "1b", 0.5, 0.5, 0.9701], ["O", "2c", 0.5, 0, 0.2761], ["O", "2c", 0.5, 0, 0.6791]], "relaxed_in": "r²SCAN+U (U = 2.3 eV on Co)", "starting_structure": "a calculated one from the Open Quantum Materials Database"}, "values": {"spontaneous_polarisation_μC_per_cm2": null, "switching_barrier_upper_bound_meV_per_atom": null, "polar_well_depth_upper_bound_meV_per_atom": null, "ideal_switching_field_upper_bound_MV_per_cm": null}, "ground_state": {"method": "r²SCAN+U", "program": "dft", "energy_above_hull_meV_per_atom": 0, "magnetic_order": "antiferromagnetic"}, "notes_on_the_results": {"notes": ["No polarisation is given. It would be the change from a non-polar structure that lies halfway between the crystal and a copy with its whole polarisation reversed. No such structure was found in the crystal's own cell that the atoms could reach by moving directly, without colliding. A non-polar structure that leads to no such copy may still lie nearby. Each atom is taken straight to a nearby place of its kind in the reversed copy, so routes on which a group turns far, and most on which layers slide, aren't tried. Nor are those in which spins turn over, or electrons hop between atoms.", "The remaining notes are on the crystal's structure and ground state.", "The crystal has moments on Cu, which has no U, and in our tests on such compounds the gap in r²SCAN+U was typically a third of HSE06's."]}}